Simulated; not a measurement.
{"formula": "GdCuO2", "space_group": "R-3m", "property": "electric field gradients and quadrupole couplings", "method": {"name": "r²SCAN", "program": "dft", "known_error": "In our tests on 74 crystals, none a known magnet or with a U, 83 quadrupole couplings lay typically 10% from the measured ones, but small ones can be far off, and in four salts with nearly degenerate d orbitals Fe's Mössbauer splittings were mostly 1.6 to 3 times too large."}, "notes": ["The gradients are for atoms at rest. Vzz is the tensor's principal value of largest size. A coupling is the size of eQVzz/h, for the isotope's tabulated quadrupole moment Q (Stone, IAEA, INDC(NDS)-0833, 2021).", "Spin–orbit coupling is left out, which can move the gradients at and beside Gd. In our tests it moved some heavy elements' by next to nothing, and Bi's in Bi₂Se₃ by over half.", "The gradient at Gd is less sure than the known error says: in our tests on three metals, Gd's was 0.4 to 1.6 times the measured one.", "The gradients are those of the magnetic state, whose order, uneven filling of the orbitals or slight distortion can give a site a gradient or an asymmetry that the structure's symmetry forbids. Where it makes a site's atoms differ, the largest is given. An NQR line leaves out the hyperfine field of that order, which would split it.", "The remaining notes are on the crystal's structure and ground state.", "r²SCAN binds monovalent Cu in oxides too weakly against divalent Cu and the metal, by about 0.1 eV for each Cu atom in our test against measurement. So it makes Cu₂O unstable against CuO and Cu, though the real one is stable.", "The gap in r²SCAN is typically 20 to 30% too narrow, by our tests.", "r²SCAN can choose the wrong magnetic order, or give one to a crystal that really has none."], "values": {"sites": {"Gd": {"Vzz_1e21_V_per_m2": 25.0, "asymmetry": 0.0, "isotope": "155Gd", "quadrupole_coupling_size_MHz": 767, "highest_NQR_line_MHz": 384}, "Cu": {"Vzz_1e21_V_per_m2": -9.08, "asymmetry": 0.0, "Vzz_axis": "along c (towards a neighbouring O)", "isotope": "63Cu", "quadrupole_coupling_size_MHz": 48.3, "highest_NQR_line_MHz": 24.1}, "O": {"Vzz_1e21_V_per_m2": 4.65, "asymmetry": 0.0, "isotope": "17O", "quadrupole_coupling_size_MHz": 2.88, "highest_NQR_line_MHz": 0.863}}}, "structure": {"cell": {"a": 3.612, "c": 16.998}, "sites": [["Gd", "3a", 0, 0, 0], ["Cu", "3b", 0, 0, 0.5], ["O", "6c", 0, 0, 0.3939]], "relaxed_in": "r²SCAN", "starting_structure": "a calculated one, made by putting other elements into a structure from the Materials Project or the Crystallography Open Database and relaxing it with the learned potential PET-OMat"}, "ground_state": {"method": "r²SCAN", "program": "dft", "energy_above_hull_meV_per_atom": 22, "magnetic_order": "antiferromagnetic"}, "notes_on_the_results": {"notes": ["By Löwdin's projections, Cu's d orbitals hold 9.62 electrons, and dxy + dx²−y² − (dxz + dyz)/2 − dz² is +0.33, with z along the axis of Vzz. These counts move charge from anions to cations, so they compare only between sites with like neighbours, and to about 0.03 electron. A positive imbalance makes Vzz more positive, but uneven p orbitals, which aren't counted, often outweigh it."]}, "run_times": {"this_property": ["r²SCAN single point with electric field gradients (8 atoms, 392 k-points, spin-polarised): 32 s on 16 vCPUs (AMD EPYC).", "r²SCAN single point (8 atoms, 392 k-points, spin-polarised): 41 s on 16 vCPUs (AMD EPYC).", "Together these used 19 vCPU-minutes."]}}